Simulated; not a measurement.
{"formula": "Mg2SiO4", "space_group": "Cmc2_1", "property": "point defect", "of": {"defect": "Li on Mg's site", "site": ["Mg", "4a", 0, 0.3613, 0.169]}, "method": {"name": "r²SCAN supercell at one k-point, searched from several starting structures in PBEsol, relaxed in VASP, given its energies by single points in our DFT code, corrected for its size, and set against HSE06's band edges", "program": "VASP 6.6.1 for the supercells' structures, with our DFT code for their energies, our DFT code for the band edges and the permittivity, and pydefect 0.10.1 for the correction", "known_error": "Twenty-four acceptors' levels were 0.26 eV from measured ones on average, and mostly too deep, and localised holes were up to 0.8 eV too deep; formation energies were 0.5 eV off for Schottky and Frenkel pairs, nearly all in halides, and a like calculation of neutral oxygen vacancies was 0.8 eV off. All those tests but the oxygen vacancies' had VASP's energies for the supercells, and not our DFT code's. The cells weren't relaxed again in our DFT code, which would usually change the energies only slightly. A capture's relaxation and emission peak are more sensitive to that."}, "notes": ["Charges from +1 to −1 were calculated, in a supercell of 112 atoms whose images lie 10.9 Å apart. There, at one mean-value k-point, away from Γ, VASP relaxed eleven defect structures with PBEsol, and then, with r²SCAN, the best at each charge that the defect held. A relaxation stops, often at its first step in the second functional, once it is predicted to gain under 4 meV more in the first or 8 meV in the second, and that gain is counted. One that runs out of steps may have up to 50 meV left. The size correction (after Kumagai and Oba) uses a static permittivity of 10.6 to 18.4 by axis. Of two sites it is on the one that is lowest at a charge of −1, by 0.21 eV in PBEsol. Its other charges were started only there, and on another site its levels may differ.", "The remaining notes are on the crystal's structure and ground state.", "The gap in r²SCAN is typically 20 to 30% too narrow, by our tests."], "caution": "Some of these results are doubtful; see the notes after them.", "values": {"host_band_gap_eV": 6.74, "stable_charges": [0, -1], "further_charges_may_be_stable": true, "transition_levels": [{"charges": "0/-1", "above_valence_band_eV": 1.5, "below_conduction_band_eV": 5.24, "kind": "hole localised at the defect"}], "formation_energy_with_fermi_level_at_valence_band_top_eV": {"+1": null, "0": 0.97, "-1": 2.47}, "formation_energy_with_fermi_level_in_mid_gap_eV": -0.9, "growth_for_these_energies": {"favours_the_defect": "most", "chemical_potentials_from_elements_at_0_K_eV": {"Li": -2.97, "Mg": -4.8}, "in_equilibrium_with": ["the phases into which the crystal would decompose, in its place", "solid Mg₁₄Si₅O₂₄", "solid MgSiO₃ from the Materials Project", "solid Mg₃₂Si₁₆O₆₃(O₂)", "solid Li₂MgSiO₄ from the Materials Project"]}, "unpaired_electrons": {"0": 1, "-1": 0}, "capture_of_a_carrier": {"charge_before": 0, "captures": "electron", "zero_phonon_line_eV": 5.24, "relaxation_energy_eV": 1.59, "mean_phonon_energy_meV": 75, "huang_rhys_factor": 21.3, "classical_barrier_to_nonradiative_capture_eV": 2.11, "emission_peak_if_radiative_eV": 3.66, "emission_width_at_300_K_eV": 0.86}}, "structure": {"cell": {"a": 2.765, "b": 9.376, "c": 9.366}, "sites": [["Mg", "4a", 0, 0.1091, 0], ["Mg", "4a", 0, 0.3613, 0.169], ["Si", "4a", 0, 0.373, 0.8143], ["O", "4a", 0, 0.0061, 0.253], ["O", "4a", 0, 0.2477, 0.361], ["O", "4a", 0, 0.2946, 0.642], ["O", "4a", 0, 0.4548, 0.9776]], "relaxed_in": "r²SCAN", "starting_structure": "a calculated one from the Materials Project"}, "ground_state": {"method": "r²SCAN", "program": "our DFT code", "energy_above_hull_meV_per_atom": 208, "magnetic_order": "none"}, "notes_on_the_results": {"notes": ["Aligned by the mean electrostatic potential, HSE06's valence-band top lies 0.91 eV below r²SCAN's, and its conduction-band bottom 0.12 eV above r²SCAN's, whose gap is 5.71 eV with the supercell's settings. Unless it is said below, a deep level stays put while those edges move, so its depth changes by that edge's shift.", "The formation energies and levels are from single points in our DFT code with r²SCAN, at the same k-point, on the structures that VASP relaxed: the perfect cell's and the defect's at charges of +1, 0 and −1, and also as the trapped hole distorts it. The elements' energies are our DFT code's too, as the chemical potentials are. The structures, the spins, the orbitals that decide which states count and the relaxation that follows a capture are VASP's. So are r²SCAN's own gap and band edges above, and the energy by which the perfect crystal traps a carrier, which therefore compares only roughly with the energies here.", "At the level (0/−1) the hole is localised on a single O (one with 1 Li, 2 Mg and 1 Si neighbours). Its energy is taken from the orbital that it empties, in the distorted cell with that orbital filled, since r²SCAN would spread it out, and moves with the valence-band top from r²SCAN to HSE06. It isn't known whether the defect can turn positive, since no starting structure put a second hole into the first one's distortion.", "At a charge of −1, it has 6 O at 2.00 to 2.16 Å, where Mg had 6 O at 2.00 to 2.09 Å. At a charge of 0 the defect has the localised hole. 76% of its orbital is on one O. The O's bond to Si, of 1.69 Å, lengthens by 0.10 Å, its 2 bonds to Mg, of 1.98 Å, lengthen by 0.17 Å, and its bond to Li, of 2.00 Å, lengthens by 0.13 Å.", "At a charge of +1 it or the atoms near it can rearrange, but the best such structure that was found didn't come out stable: it has 6 O at 1.99 to 2.13 Å, where Mg had 6 O at 2.00 to 2.09 Å, and one O atom has moved 1.0 Å off its site, and two O have formed a bond of 1.54 Å.", "These energies put the crystal 180 meV per atom above its competing phases of other formulas, so it is taken as level with them, which narrows the chemical potentials' range or fixes them.", "At a charge of 0 the defect can capture an electron from the conduction-band bottom, which frees 5.24 eV. The atoms then move, by 1.8 amu^½ Å in mass-weighted distance, and give 1.59 eV to phonons, so the emission peaks at 3.66 eV. Of that relaxation, 0.49 eV is the correction for the cell's size, mostly for the ions' polarisation beyond it. The motion and its forces are only those within the cell. By the forces that set off that motion, the phonons' mean energy is 75 meV, and so the Huang–Rhys factor is 21. That makes the band 0.81 eV wide at half its height in the cold, and 0.86 eV at 300 K. The two states' parabolas cross 2.1 eV up, which is the classical barrier to capture without light. Any error in HSE06's gap passes into these energies. Stiff modes rule the phonons' mean energy, so the Huang–Rhys factor is a lower bound. The electron is taken from its band's edge, though by this method it first traps itself in this crystal, by 0.50 eV, which would lower the zero-phonon line by as much. In our tests in GaN, this method's emission peaks were 0.15 to 0.9 eV too low.", "By this method a hole also traps itself in the perfect crystal, by 0.96 eV, so no more than the rest of its depth binds it to the defect.", "O₂ is taken as no richer than at 1000 K and 1 bar, and all else is at 0 K. With the Fermi level less than 4.28 eV below the conduction-band bottom its energy is below zero, so it would form until it had pushed the Fermi level back. No growth is in equilibrium with so unstable a crystal. Its own atoms' chemical potentials are on average 0.18 eV higher than those that are used, and one element's may be many times that, which would shift the formation energies, but not the levels.", "Only the nearest neighbours are listed, so longer bonds may be left out. HSE06 often makes so wide a gap too narrow, by a few tenths of an eV or, in the widest, by over 2 eV, so levels may lie further from one edge or both than is given, and one just inside the true gap may be missed. The edges' error also passes into the formation energies of charged states, and of those with a shallow or localised carrier.", "With two or more holes, this defect may have a lower structure than the search found, since two O atoms can then bond, and not every pair was tried. So the values that this is likeliest to change aren't given, and the others are for the structures that were found.", "The remaining notes are on the crystal's structure and ground state.", "The crystal lies 208 meV per atom above another structure of this formula, a measured one (COD 9014297) in space group Pnma."]}, "run_times": {"this_property": ["Our DFT code, r²SCAN single point (14 atoms, 80 k-points): 11 s on 4 vCPUs (AMD EPYC).", "Our DFT code, HSE06 single point with band energies (14 atoms, 40 k-points, bands at 1 k-point): 22 s on 16 vCPUs (AMD EPYC).", "Our DFT code, r²SCAN single point with band energies (14 atoms, 225 k-points, bands at 4 k-points): 17 s on 4 vCPUs (AMD EPYC).", "Our DFT code, r²SCAN DFPT Γ-point phonons, permittivity and Born charges with their ground state (14 atoms, 80 k-points, further k-points of its own for the field's response): 29 s on 16 vCPUs (AMD EPYC).", "pydefect, finite-size charge corrections, 19 runs: 1 to 3 s each on 4 vCPUs, summing to 44 s.", "Our DFT code, r²SCAN single point, 5 runs (112 atoms, 1 k-point): from 20 s (charged cell) to 64 s (spin-polarised) on 4 vCPUs (Intel Xeon), summing to 2.8 min.", "Our DFT code, r²SCAN single point with band energies (14 atoms, 225 k-points, bands at 18 k-points): 14 s on 4 vCPUs (Intel Xeon).", "Its runs, timed or not, include those on the perfect crystal, and any on an element, but not those behind its hull of competing phases."]}}